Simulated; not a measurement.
{"formula": "Hf3Au2Al", "space_group": "Fd-3m", "property": "plasma frequency and Fermi velocity", "method": {"name": "r²SCAN", "program": "The DFT code and BoltzTraP2 26.3.1", "known_error": "In our tests on 28 metals, its plasma frequencies missed the measured ones by 13% in the median and were mostly too high, most of all in the magnets Fe and FeSn, at 1.7 and 2.6 times the measured."}, "notes": ["BoltzTraP2 interpolated the bands from 286 irreducible k-points. The sums over the Fermi surface are at 300 K, without spin–orbit coupling. The plasma frequency is Drude's, unscreened. All electrons are taken to have one mean free path λ, which isn't calculated. Correlations that make electrons heavier are left out."], "structure": {"origin_choice": 2, "cell": {"a": 12.24}, "sites": [["Hf", "48f", 0.4289, 0.125, 0.125], ["Au", "32e", 0.2135, 0.2135, 0.2135], ["Al", "16c", 0, 0, 0]], "relaxed_in": "r²SCAN", "starting_structure": "a calculated one from the Materials Project"}, "values": {"plasma_frequency_eV": 1.96, "rms_fermi_velocity_1e5_m_per_s": 2.31, "resistivity_times_mean_free_path_1e-16_ohm_m2": 31.5}, "ground_state": {"method": "r²SCAN", "program": "dft", "energy_above_hull_meV_per_atom": 95, "magnetic_order": "none"}, "notes_on_the_results": {"notes": ["On their own k-mesh, these sums have 0.52 states per eV and atom at the Fermi level."]}, "run_times": {"this_property": ["r²SCAN single point with band energies, 9 runs (24 atoms, 5×5×5 k-mesh): from 16 s (bands at 16 k-points) to 2.6 min (bands at 320 k-points) on 16 vCPUs, summing to 12 min.", "BoltzTraP2, band interpolation and Boltzmann transport, 5 runs (24 atoms, 14 bands): from 3 s (16 irreducible k-points) to 10 s (286 irreducible k-points) on 4 vCPUs (AMD EPYC), summing to 25 s.", "Together these used 3.3 vCPU-hours."]}}